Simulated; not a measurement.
{"material": "Ruddlesden–Popper Ca₃Zr₂O₇, as a (001) film at 0% biaxial strain", "wanted": "its permittivity, soft modes and gap, as a capacitor's dielectric", "series": ["Ruddlesden–Popper A₃Zr₂O₇, as a (001) film at 0% biaxial strain: A changes", "Ruddlesden–Popper Ca₃M₂O₇, as a (001) film at 0% biaxial strain: M changes", "Ruddlesden–Popper Caₙ₊₁ZrₙO₃ₙ₊₁, as a (001) film at 0% biaxial strain: n changes", "Ruddlesden–Popper Ca₃Zr₂O₇, as a (001) film under biaxial strain: the strain changes"], "method": "Plane-wave PAW DFT in VASP 6.6.1 (a patched build, r10), at 0 K and without spin, in a neutral periodic cell, Ca₆Zr₄O₁₄. It has a cutoff of 600 eV, mostly the GW potentials, a correction for Pulay stress, and 16 k-points, moved a quarter of a step off Γ. The learned potential PET-MAD searched for distortions from 33 shaken starts, and PBEsol relaxed its lowest minimum. Each functional relaxed the atoms and the lattice itself, and went on downhill wherever a vibration at Γ was unstable, alone or with a strain, whose stiffness was taken from the learned potential. So only distortions with this cell's period were tried. The film is a bulk cell with no surfaces, which can stretch and shear out of its plane. Its strain is counted from the stress-free cell's lattice in the same functional, made tetragonal at its own volume, and is positive in tension. Force constants are by central differences: along all 69 directions in PBEsol, and along the soft and polar ones (11 in r²SCAN+rVV10 and 11 in the LDA) in the others, with PBEsol's between the rest. Optical permittivities and Born charges are by perturbation theory, which VASP doesn't have for meta-GGAs. So each permittivity that is labelled r²SCAN+rVV10 has that functional's structure and forces, but PBEsol's optical part and Born charges on that structure. For fields of 1 MV/cm, the atoms are relaxed at fixed strain under the field's forces on their zero-field Born charges, with the symmetry that the field leaves. Gaps are on a finer mesh through Γ. A hybrid's is for the r²SCAN+rVV10 structure, as PBEsol's gap there plus the hybrid's change from it on a coarse mesh. The dielectric-dependent hybrid is PBE0 with its share of exact exchange set to 1 over PBEsol's mean optical permittivity there.", "definitions": "Permittivities are relative and at fixed strain, for one domain with classical ions at 0 K, and have no part from moving walls, hopping defects or carriers. a, b and c are the conventional axes of the ideal Ruddlesden–Popper structure, as this cell deforms them. Where it shears them, values along a, b and c are along the three perpendicular directions that lie nearest to them. A mean is a third of the trace. A numerical range is for every force constant being 0.1 eV/Å² stiffer or softer, and a permittivity is given as over a value where a direction that carries a dipole is too flat to resolve. The permittivity between two fields is the change in electric displacement over the change in field, each applied to the relaxed cell. An axis's soft mode is the lowest transverse vibration that gives at least a tenth of the ions' permittivity along it, or else the one that gives most. Where several give about a tenth, a slight change in the forces can change which that is. Even with no strain, a film's plane can split equal vibrations, and so their share. Vibrations within 5 per cm of each other count as one. A negative frequency is an imaginary one. A polar distortion is one that allows a polarisation which the ions on their ideal sites wouldn't, and may be only a dopant's off-centring. Shifts are from the nearest ideal sites, less the anions' mean shift. Their polarisation has no part from the electrons, and includes that of the atoms that move around a dopant or vacancy, which isn't ferroelectricity. Space groups hold within 0.012 Å, and coordinations are Hoppe's effective ones. A cell's framework is the bonds of the cations on Zr's sites, up to 1.3 times each one's mean length. The cell counts as its phase while it keeps most of the ideal framework's bonds, gains few others, and keeps roughly its shape, so it may be tilted, distorted, or rebuilt around a dopant.", "known_errors": ["Against measurements, where the first method is judged by marks that were set beforehand. In these checks alone, a cell with any polar distortion counts as having a 1/ε of 0, since none of the measured crystals is ferroelectric.", "1/ε of zirconates, hafnates, scandates and like perovskites at room temperature, in r²SCAN+rVV10, PBEsol and the LDA: 22 values are off by a mean 10%, 13% and 11%, or with signs −2.5%, −8% and −2.3% (mark 20%). That passes.", "1/ε between undoped oxides or their axes, in r²SCAN+rVV10, PBEsol and the LDA: 20 changes are off by 23%, 24% and 26% of their mean size (mark 50%); the sign is right in 20, 20 and 20 of 20 (mark 80%). That passes. Scored again afterwards, with each polar cell's own permittivity: 20 changes are off by 24%, 26% and 26% of their mean size; the sign is right in 20, 19 and 20 of 20.", "Anatase's soft mode under strain, with no measurement on strained rutile, in r²SCAN+rVV10, PBEsol and the LDA: 3 changes are off by 113%, 121% and 62% of their mean size (mark 50%); the sign is right in 3, 3 and 3 of 3 (mark 100%). That misses.", "The permittivity in a field has no check against measurements for such oxides.", "Undoped oxides' soft modes at room temperature, in r²SCAN+rVV10, PBEsol and the LDA: 11 values are off by a mean 17%, 27% and 15%, or with signs −14%, −27% and −9% (mark 15%). That misses.", "Lattice constants from rutile to RuO₂, IrO₂ and SnO₂, in r²SCAN+rVV10, PBEsol and the LDA: 6 changes are off by 10%, 17% and 16% of their mean size (mark 20%); the sign is right in 6, 6 and 6 of 6 (mark 100%). That passes.", "Undoped oxides' lattice constants at room temperature, in r²SCAN+rVV10, PBEsol and the LDA: 12 values are off by a mean 0.2%, 0.3% and 1.2%, or with signs −0.2%, −0.3% and −1.2% (mark 0.5%). That passes.", "Undoped oxides' optical permittivity, which for the first method is PBEsol's on its structure, in r²SCAN+rVV10, PBEsol and the LDA: 7 values are off by a mean 15%, 16% and 15%, or with signs 15%, 16% and 15% (mark 10%). That misses.", "Undoped oxides' gaps, mostly optical ones, in HSE06, the dielectric-dependent hybrid, r²SCAN+rVV10, PBEsol and the LDA: 18 values are off by a mean 8%, 6%, 29%, 42% and 40%, or with signs −2.6%, 3.0%, −29%, −42% and −40% (mark 10%); 11 changes are off by 38%, 20%, 38%, 48% and 43% of their mean size (mark 50%); the sign is right in 10, 11, 10, 9 and 10 of 11 (mark 80%). That passes.", "A ferroelectric cell's permittivity is that of one frozen domain. So a dopant or strain that makes it more polar can lower it here, and yet raise it at room temperature, by bringing the Curie point nearer. No such permittivity has a check against measurements.", "A finer k-mesh moved a soft mode's force constant by up to 0.1 eV/Å² in rutile, anatase and SrTiO₃, which is about 3% of a permittivity of 100, and 30% of one of 1,000. Equivalent axes can differ by as much. Four cases were repeated whole on finer meshes, which moved their gaps by under 1%.", "In the first 63 repeats in Quantum ESPRESSO, with other potentials, PBEsol's 1/ε differed by a median 3%. Soft crystals differed more: KTaO₃'s permittivity was about 330 here and 2,500 there, and BaO's 109 and 75.", "The learned potential slightly favours polar forms. Of the first 135 cells that were searched again from another seed, two ended lower, by 1 and 4 meV per formula unit. "], "static_permittivity_normal_to_the_film": {"r²SCAN+rVV10": 21.7, "PBEsol": 23.7, "LDA": 23.5}, "static_permittivity_along_a_b_c": {"r²SCAN+rVV10": [26.6, 26.6, 21.7], "PBEsol": [28.9, 28.9, 23.7], "LDA": [26.2, 26.2, 23.5]}, "mean_static_permittivity": {"r²SCAN+rVV10": 25.0, "PBEsol": 27.2, "LDA": 25.3}, "principal_static_permittivities": {"r²SCAN+rVV10": [21.7, 26.2, 27.0], "PBEsol": [23.7, 28.1, 29.7], "LDA": [23.5, 25.7, 26.7]}, "optical_permittivity_along_a_b_c": {"PBEsol on the r²SCAN+rVV10 structure": [4.4, 4.4, 4.29], "PBEsol": [4.4, 4.4, 4.29], "LDA": [4.42, 4.42, 4.3]}, "normal to the film": {"static_permittivity's_numerical_range": {"r²SCAN+rVV10": [20.9, 22.8], "PBEsol": [22.6, 25.1], "LDA": [22.3, 25.1]}, "permittivity_between_fields_of_±1_MV_per_cm": {"r²SCAN+rVV10": 21.7, "PBEsol": 23.7, "LDA": 23.5}, "polarisation_gained_in_each_field_uC_per_cm2": {"r²SCAN+rVV10": [1.83, 1.83], "PBEsol": [2.01, 2.01], "LDA": [1.99, 1.99]}, "energy_stored_in_each_field_J_per_cm3": {"r²SCAN+rVV10": [0.91, 0.91], "PBEsol": [1.0, 1.0], "LDA": [1.0, 1.0]}}, "soft_mode_along_a_b_c_per_cm": {"r²SCAN+rVV10": [103, 103, 91], "PBEsol": [94, 94, 87], "LDA": [96, 96, 86]}, "its_share_of_the_ions'_permittivity": {"r²SCAN+rVV10": [0.11, 0.11, 0.22], "PBEsol": [0.11, 0.11, 0.28], "LDA": [0.12, 0.12, 0.32]}, "the_cell's_lowest_and_highest_optical_vibration_per_cm": {"PBEsol": [87, 745]}, "gap_eV": {"r²SCAN+rVV10": 4.55, "PBEsol": 4.0, "LDA": 4.01, "HSE06": 5.67, "dielectric-dependent hybrid": 6.22}, "dielectric-dependent_hybrid's_share_of_exact_exchange": 0.229, "space_group": {"r²SCAN+rVV10": "Cmc2_1, with a polar distortion", "PBEsol": "Cmc2_1, with a polar distortion", "LDA": "Cmc2_1, with a polar distortion"}, "a_b_c_A": {"r²SCAN+rVV10": [4.031, 4.031, 19.757], "PBEsol": [4.023, 4.023, 19.708], "LDA": [3.986, 3.986, 19.489]}, "angles_deg": {"r²SCAN+rVV10": [90.0, 90.0, 90.0], "PBEsol": [90.0, 90.0, 90.0], "LDA": [90.0, 90.0, 90.0]}, "volume_per_formula_unit_A3": {"r²SCAN+rVV10": 160.5, "PBEsol": 159.45, "LDA": 154.85}, "mean_polar_shift_of_Zr_along_a_b_c_A": {"r²SCAN+rVV10": [0.04, -0.04, 0.0], "PBEsol": [0.043, -0.043, 0.0], "LDA": [0.042, -0.042, 0.0]}, "polarisation_of_the_ions'_shifts_by_formal_charges_uC_per_cm2": {"r²SCAN+rVV10": 13.9, "PBEsol": 14.4, "LDA": 14.9}, "mean_angle_at_the_anions_that_join_octahedra_deg": {"r²SCAN+rVV10": 146.1, "PBEsol": 146.0, "LDA": 145.2}, "as_a_film": {"normal_along_a_b_c": [0.0, 0.0, 1.0], "mean_stress_in_the_plane_GPa": {"r²SCAN+rVV10": -0.1, "PBEsol": -0.1, "LDA": -0.2}, "energy_over_the_stress-free_cell_meV_per_formula_unit": {"r²SCAN+rVV10": 32.2, "PBEsol": 30.0, "LDA": 36.1}}, "what_explains_them_in_r²SCAN+rVV10": {"by_element": {"Ca": {"mean_bond_A": 2.382, "shortest_bond_A": 2.248, "coordination": 5.5, "largest_shift_A": 0.4, "mean_PBEsol_born_charge_along_a_b_c_e": [2.37, 2.37, 2.49]}, "Zr": {"mean_bond_A": 2.099, "shortest_bond_A": 2.071, "coordination": 6.0, "largest_shift_A": 0.13, "mean_PBEsol_born_charge_along_a_b_c_e": [5.76, 5.76, 5.2]}, "O": {"largest_shift_A": 0.7, "mean_PBEsol_born_charge_along_a_b_c_e": [-2.66, -2.66, -2.55]}}, "framework's_bonds": {"ideal": 24, "lost": 0, "new": 0}, "valence_edge": {"over_the_mean_potential_at_the_oxygen_cores_eV": 121.37, "elements'_shares": {"O": 0.95}}, "conduction_edge": {"over_the_mean_potential_at_the_oxygen_cores_eV": 125.92, "elements'_shares": {"Zr": 0.81, "Ca": 0.12, "O": 0.07}}}, "changes": {"from": "Ruddlesden–Popper Ca₃Zr₂O₇, stress-free", "1000 over the mean static permittivity": {"r²SCAN+rVV10": -2.2, "PBEsol": -2.3, "LDA": -3.1, "methods_agree_on_the_sign": "yes"}, "the gap, in eV": {"r²SCAN+rVV10": -0.03, "PBEsol": -0.02, "LDA": -0.03, "HSE06": -0.03, "dielectric-dependent hybrid": -0.03, "methods_agree_on_the_sign": "too close to tell"}}, "r²SCAN+rVV10_structure": {"cell_A": [[4.031, 4.031, 0.0], [4.031, -4.031, 0.0], [-2.015, -2.015, -9.879]], "fractional_positions": {"Ca": "0.1813 0.5517 0.3858; 0.9923 0.4534 0.0000; 0.7045 0.0517 0.3858; 0.3187 0.0517 0.6142; 0.5077 0.9534 0.0000; 0.7955 0.5517 0.6142", "Zr": "0.3973 0.5015 0.7966; 0.1027 0.0015 0.2034; 0.8994 0.0015 0.7966; 0.6006 0.5015 0.2034", "O": "0.0752 0.2998 0.7538; 0.1786 0.7998 0.7538; 0.3982 0.4556 0.5969; 0.3214 0.2998 0.2462; 0.6168 0.1944 0.8412; 0.1018 0.9556 0.4031; 0.6987 0.9556 0.5969; 0.1067 0.0406 0.0000; 0.4248 0.7998 0.2462; 0.7244 0.6944 0.8412; 0.8832 0.6944 0.1588; 0.7756 0.1944 0.1588; 0.8013 0.4556 0.4031; 0.3933 0.5406 0.0000"}}, "run_times": ["a search with the learned potential PET-MAD, 2 runs (24 atoms): 112 to 125 s each on 16 vCPUs (AMD EPYC).", "PBEsol relaxation in VASP, 4 runs (24 atoms): 153 to 248 s each on 16 vCPUs (AMD EPYC, Intel Xeon).", "PBEsol forces on displaced atoms in VASP, 8 runs (24 atoms): 522 to 1,063 s each on 16 vCPUs (AMD EPYC, Intel Xeon).", "r²SCAN+rVV10 relaxation in VASP, 2 runs (24 atoms): 1,107 to 1,688 s each on 16 vCPUs (AMD EPYC).", "PBEsol permittivity and Born charges by perturbation theory in VASP, 3 runs (24 atoms): 1,127 to 1,425 s each on 16 vCPUs (AMD EPYC, Intel Xeon).", "r²SCAN+rVV10 forces on displaced atoms in VASP, 8 runs (24 atoms): 418 to 1,127 s each on 16 vCPUs (AMD EPYC, Intel Xeon).", "r²SCAN+rVV10 relaxation under constant forces in VASP (24 atoms): 1,544 s on 16 vCPUs (Intel Xeon).", "r²SCAN+rVV10 levels on a fine mesh in VASP (24 atoms): 232 s on 16 vCPUs (AMD EPYC).", "PBEsol relaxation under constant forces in VASP (24 atoms): 186 s on 16 vCPUs (Intel Xeon).", "PBEsol levels on a fine mesh in VASP, 3 runs (24 atoms): 123 to 154 s each on 16 vCPUs (AMD EPYC).", "LDA relaxation in VASP, 2 runs (24 atoms): 191 to 279 s each on 16 vCPUs (AMD EPYC, Intel Xeon).", "LDA forces on displaced atoms in VASP, 2 runs (24 atoms): 668 to 815 s each on 16 vCPUs (AMD EPYC).", "LDA permittivity and Born charges by perturbation theory in VASP (24 atoms): 813 s on 16 vCPUs (AMD EPYC).", "LDA relaxation under constant forces in VASP (24 atoms): 368 s on 16 vCPUs (AMD EPYC).", "LDA levels on a fine mesh in VASP (24 atoms): 110 s on 16 vCPUs (AMD EPYC).", "HSE06 single point in VASP, 2 runs (24 atoms): 547 to 860 s each on 32 vCPUs (AMD EPYC).", "dielectric-dependent hybrid single point in VASP (24 atoms): 578 s on 32 vCPUs (AMD EPYC)."]}